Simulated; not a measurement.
{"step": "acac* → CH3C(CH)O* + CH3CO*", "abbreviations": {"acac": "acetylacetonate, C5H7O2"}, "face": "Cu(111)", "about": "Part of a network of reactions for the thermal atomic layer deposition of Cu on itself. The slab was cut from the crystal at rev-vdW-DF2's lattice (a = 3.608 Å), and is 6.2 Å thick, with its lowest 50% of atoms held. In rev-vdW-DF2's tests of this slab with Cl, CO and an adatom, a finer k-mesh than the energies' moved an energy of adsorption by up to 0.02 eV (1.4%), a wider cell (where the site was the same) by 0.03 eV (2.2%), and more held layers by 0.04 eV (3.0%), where the percentages are of those energies' mean size.", "method": "Plane-wave PAW DFT in our DFT code. rev-vdW-DF2 made the structures and vibrations, from starts that learned potentials proposed, and r²SCAN+rVV10, optB88-vdW and RPBE are single points on those structures. optB88-vdW is close kin to rev-vdW-DF2, so their agreement shows little, and RPBE has no dispersion, so it binds large fragments too weakly. A star marks what is adsorbed. Each fragment is alone in its cell on a clean face, where a film that grows is crowded and rough. Energies are electronic, with no zero-point energy unless they say so. The slab is Cu64, with its lowest 32 atoms held, in a cell of 0.90 nm² by 25 Å, with a dipole correction. Its k-mesh is 2×2 shifted for structures and 4×4 shifted for energies, which are extrapolated from a Gaussian smearing of 0.2 eV. Each energy had a search for lower electronic states. rev-vdW-DF2's also tested for a magnet, and the other methods have spin only where it found one. Wavenumbers are with the slab held still, so by the reduced mass the stretch of a bond to one of its atoms is too low, by up to about half where that atom is much the lighter. Reactants and products are each at their lowest found, and apart, from runs that aren't among those timed here. Atoms count as bonded within 1.22 times the sum of their covalent radii plus 0.1 Å, and hollows of different stacking aren't told apart.", "search": "The learned potential PET-MAD began 18 scans and 40 guesses with the bonds half made, and refined the lowest, which it also tried at 24 other places. Another learned potential climbed from 32 copies of the lowest tops. DFT tried 2 of the lowest paths, and a lower one may exist. Moves between sites and conformers are taken to be faster than the step. One calculator jumped between all these structures, which is the likely cause of any warning on its trajectory's energy.", "known_errors": ["Against 15 barriers of small molecules on Ru, Rh, Ir and NiAl, derived from measurements (three are those of functionals that match molecular beams, one of them RPBE), the mean absolute error was 0.41 eV (46% of the mean size) in rev-vdW-DF2, 0.50 (55%) in r²SCAN+rVV10, 0.35 (39%) in optB88-vdW and 0.16 (18%) in RPBE. On average rev-vdW-DF2 put the 7 from the gas 0.56 eV (77%) too low, the 5 splittings on the surface 0.29 eV (31%) too low and the 3 recombinations 0.28 eV (22%) too high. In rev-vdW-DF2, 29 differences between them of over 0.2 eV (0.87 on average) were 58% off, and 86% had the right sign. So rev-vdW-DF2 missed our pass mark (0.2 eV and 25%, with differences under 50% off and 85% right in sign). RPBE met it. Trends between faces are barely tested. No measured case had a halogen, a precursor or a large ligand, or was on Mo or a silicide.", "A random 162 steps were searched again on PET-MAD alone, about three times as hard and from another seed. In rev-vdW-DF2 its top was over 0.1 eV lower (about 14% of a typical barrier) in 24, and that much higher in 11. Only 10 of the lower ones were converged saddles that lead to the products, and those were at most 0.5 eV lower.", "As a test of the program alone, VASP made r²SCAN+rVV10 single points on the same structures for 1099 steps of smaller fragments without spin. Its barriers differed from our DFT code's by a mean 0.004 eV (0.6% of their mean size), and by at most 0.03."], "outcome": "The top is a saddle that was converged on DFT's forces, with a negative curvature along its mode. DFT relaxations from its two sides gave the structures before and after it. Those could stop at 0.05 eV/Å, so either may be a shelf and no true minimum.", "top_above_the_reactants_eV": {"rev-vdW-DF2": 1.28, "r²SCAN+rVV10": 1.26, "optB88-vdW": 1.38, "RPBE": 1.5, "range": "0.24 eV, 18% of their mean size (0.12 eV without RPBE)"}, "reaction_energy_eV": {"rev-vdW-DF2": 1.1, "r²SCAN+rVV10": 1.03, "optB88-vdW": 1.2, "RPBE": 1.09, "range": "0.17 eV, 15% of their mean size (0.17 eV without RPBE)", "signs": "agree"}, "rates": {"about": "By transition-state theory, at kT/h over the highest in free energy of the top and the two sides, with no tunnelling, diffusion or count of equivalent paths. Where two fragments meet, a constant is per site, and is to be multiplied by both coverages. The adsorbate's atoms vibrate harmonically on a rigid slab, with imaginary modes and those under 50 cm⁻¹ raised to that, which understates the entropy of what is loosely bound.", "°C": [200, 300, 400], "forward": {"rev-vdW-DF2_zero_point_change_to_the_top_eV": -0.08, "rev-vdW-DF2_prefactor_over_the_top_at_300_°C_per_s": "9.3e+11", "log10_rate_constant_per_s": {"rev-vdW-DF2": [-0.8, 1.4, 3.0], "r²SCAN+rVV10": [-0.6, 1.6, 3.2], "optB88-vdW": [-1.9, 0.5, 2.3], "RPBE": [-3.2, -0.5, 1.4], "range": [2.6, 2.1, 1.8], "range_without_RPBE": [1.3, 1.1, 0.9]}}, "backward": {"rev-vdW-DF2_zero_point_change_to_the_top_eV": 0.03, "rev-vdW-DF2_prefactor_over_the_top_at_300_°C_per_s": "2.7e+11", "log10_rate_constant_per_s": {"rev-vdW-DF2": [9.3, 9.6, 9.9], "r²SCAN+rVV10": [8.7, 9.2, 9.5], "optB88-vdW": [9.2, 9.6, 9.8], "RPBE": [6.8, 7.6, 8.2], "range": [2.5, 2.0, 1.7], "range_without_RPBE": [0.6, 0.4, 0.4]}}}, "in_rev-vdW-DF2": {"apart": {"acac*": "O to 2 Cu (×2)", "CH3CO*": "C to 1 Cu; O to 1 Cu", "CH3C(CH)O*": "C to 3 Cu; O to 1 Cu"}, "along_the_path": {"before": {"eV_against_the_top_on_the_structures_mesh": -1.17, "parting_C5–C7_Å": 1.45, "bonded": "O to 1 Cu (×2); C to 1 Cu"}, "top": {"eV_against_the_top_on_the_structures_mesh": 0.0, "parting_C5–C7_Å": 2.19, "bonded": "C to 1 Cu; O to 1 Cu (×2); C to 2 Cu"}, "after": {"eV_against_the_top_on_the_structures_mesh": -0.21, "parting_C5–C7_Å": 3.63, "bonded": "C to 1 Cu; O to 1 Cu (×2); C to 3 Cu"}}, "at_the_top": {"bonds_to_the_slab_Å": {"C5–Cu(s)": [2.0], "O6–Cu(s)": [2.09], "C7–Cu(s)": [2.03, 2.09], "O14–Cu(s)": [1.99]}, "own_bonds_Å": {"C1–C5": 1.51, "C5–O6": 1.25, "C7–C9": 1.42, "C9–C10": 1.51, "C9–O14": 1.28}, "bader_charge_e": -0.92, "bader_charges_e": {"C1": 0.03, "C5": 0.68, "O6": -1.09, "C7": -0.37, "C9": 0.77, "C10": 0.01, "O14": -1.11}, "work_function_eV": {"clean": 5.02, "with_it": 4.23}, "d_band_centre_of_the_bonded_atoms_when_clean_eV": -2.44, "largest_move_of_a_slab_atom_Å": 0.17, "wavenumbers_cm-1": "210i 57 88 96 108 125 157 185 219 224 251 260 302 401 526 534 558 629 860 892 930 949 979 993 1035 1112 1295 1325 1338 1387 1400 1407 1423 1430 1455 2916 2937 2983 3004 3009 3032 3045", "structure_Å": "C1 0.00 0.00 2.95; H2 -1.06 -0.21 2.73; H3 0.10 0.49 3.93; H4 0.55 -0.95 2.99; C5 0.63 0.87 1.89; O6 1.82 1.25 2.03; C7 -0.84 2.48 1.72; H8 -1.65 2.01 2.30; C9 -0.11 3.46 2.45; C10 -0.52 3.86 3.84; H11 0.16 3.36 4.56; H12 -1.55 3.57 4.07; H13 -0.39 4.94 3.97; O14 0.95 4.01 1.99; Cu(s) -0.16 1.41 0.14; Cu(s) 2.51 1.48 0.07; Cu(s) -1.42 3.63 0.08; Cu(s) 1.25 3.75 0.04"}}, "run_times": ["a search for a fragment's poses with the learned potential PET-MAD (78 atoms): 1,085 s on 16 vCPUs (Intel Xeon).", "a search for a step's saddles with the learned potential PET-MAD (78 atoms): 512 s on 16 vCPUs (Intel Xeon).", "rev-vdW-DF2 search for a saddle and its ends in our DFT code, with the learned potential PET-MAD choosing the steps (78 atoms): 561 s on 16 vCPUs (AMD EPYC).", "rev-vdW-DF2 relaxation of a slab in our DFT code (64 atoms): 33 s on 16 vCPUs (AMD EPYC).", "rev-vdW-DF2 single point on a slab in our DFT code, with a search for lower electronic states, 3 runs (64 to 78 atoms): 22 to 478 s each on 16 vCPUs (AMD EPYC, Intel Xeon).", "r²SCAN+rVV10 single point on a slab in our DFT code, with a search for lower electronic states, 2 runs (64 to 78 atoms): 210 to 211 s each on 16 vCPUs (AMD EPYC).", "optB88-vdW single point on a slab in our DFT code, with a search for lower electronic states, 2 runs (64 to 78 atoms): 73 to 83 s each on 16 vCPUs (AMD EPYC, Intel Xeon).", "RPBE single point on a slab in our DFT code, with a search for lower electronic states, 2 runs (64 to 78 atoms): 50 to 112 s each on 16 vCPUs (AMD EPYC, Intel Xeon).", "searches for saddles and their ends with a learned potential, and not DFT (78 atoms): 23 s on one shared H100.", "rev-vdW-DF2 force constants of an adsorbate by finite differences in our DFT code, 3 runs (78 atoms): 312 to 2,127 s each on 16 vCPUs (AMD EPYC, Intel Xeon)."]}